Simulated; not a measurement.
{"formula": "Ti12PtIn3", "space_group": "P4/mmm", "property": "electric field gradients and quadrupole couplings", "method": {"name": "r²SCAN", "program": "dft", "known_error": "These runs use the DFT code's usual PAW data, as the ground state did."}, "notes": ["The gradients are for atoms at rest. Vzz is the tensor's principal value of largest size. A coupling is the size of eQVzz/h, for the isotope's tabulated quadrupole moment Q (Stone, IAEA, INDC(NDS)-0833, 2021). A site's number counts its element's sites in the structure's order.", "Spin–orbit coupling is left out, which can move the gradients at and beside Pt and In. In our tests it moved some heavy elements' by next to nothing, and Bi's in Bi₂Se₃ by over half.", "We haven't compared a gradient at Pt with measurement, so the known error doesn't cover it.", "The gradients are those of the magnetic state, whose order, uneven filling of the orbitals or slight distortion can give a site a gradient or an asymmetry that the structure's symmetry forbids. Where it makes a site's atoms differ, the largest is given. An NQR line leaves out the hyperfine field of that order, which would split it.", "The remaining notes are on the crystal's structure and ground state.", "r²SCAN can give a metal moments that are too large, or that the real one lacks, and can choose the wrong order."], "values": {"sites": {"Ti1": {"Vzz_1e21_V_per_m2": -0.09, "asymmetry": 0.0, "isotope": "49Ti", "quadrupole_coupling_size_MHz": 0.543, "highest_NQR_line_MHz": 0.116}, "Ti2": {"Vzz_1e21_V_per_m2": -1.41, "asymmetry": 0.0, "isotope": "49Ti", "quadrupole_coupling_size_MHz": 8.43, "highest_NQR_line_MHz": 1.81}, "Ti3": {"Vzz_1e21_V_per_m2": -1.04, "asymmetry": 0.0, "isotope": "49Ti", "quadrupole_coupling_size_MHz": 6.19, "highest_NQR_line_MHz": 1.33}, "Ti4": {"Vzz_1e21_V_per_m2": -0.14, "asymmetry": 0.32, "isotope": "49Ti", "quadrupole_coupling_size_MHz": 0.819, "highest_NQR_line_MHz": 0.174}, "Ti5": {"Vzz_1e21_V_per_m2": -1.43, "asymmetry": 0.39, "isotope": "49Ti", "quadrupole_coupling_size_MHz": 8.54, "highest_NQR_line_MHz": 1.8}, "Pt": {"Vzz_1e21_V_per_m2": 9.93, "asymmetry": 0.0, "Vzz_axis": "along c"}, "In1": {"Vzz_1e21_V_per_m2": 0.28, "asymmetry": 0.0, "isotope": "115In", "quadrupole_coupling_size_MHz": 5.25, "highest_NQR_line_MHz": 0.876}, "In2": {"Vzz_1e21_V_per_m2": 0.29, "asymmetry": 0.0, "isotope": "115In", "quadrupole_coupling_size_MHz": 5.41, "highest_NQR_line_MHz": 0.901}}}, "structure": {"cell": {"a": 4.236, "c": 16.118}, "sites": [["Ti", "1a", 0, 0, 0], ["Ti", "1b", 0, 0, 0.5], ["Ti", "2g", 0, 0, 0.2389], ["Ti", "4i", 0, 0.5, 0.1117], ["Ti", "4i", 0, 0.5, 0.3702], ["Pt", "1c", 0.5, 0.5, 0], ["In", "1d", 0.5, 0.5, 0.5], ["In", "2h", 0.5, 0.5, 0.2425]], "relaxed_in": "r²SCAN", "starting_structure": "a calculated one from the Alexandria database"}, "ground_state": {"method": "r²SCAN", "program": "dft", "energy_above_hull_meV_per_atom": 43, "magnetic_order": "ferromagnetic"}, "notes_on_the_results": {"notes": ["By Löwdin's projections in the DFT code, Pt's d orbitals hold 8.86 electrons, and dxy + dx²−y² − (dxz + dyz)/2 − dz² is +0.01, with z along the axis of Vzz. These counts move charge from anions to cations, so they compare only between sites with like neighbours, and to about 0.03 electron. A positive imbalance makes Vzz more positive, but uneven p orbitals, which aren't counted, often outweigh it.", "The gradient at Pt is what is left of large parts that cancel.", "At Ti1, Ti2, Ti3, Ti4, Ti5, In1 and In2, a coarser mesh of k-points may change the gradient by up to a quarter, or by 0.04 × 10²¹ V/m² where it is small."]}, "run_times": {"this_property": ["r²SCAN single point with electric field gradients (16 atoms, 676 k-points, spin-polarised): 44 s on 16 vCPUs (Intel Xeon).", "r²SCAN single point with electric field gradients on a coarser k-mesh as a check (16 atoms, 288 k-points, spin-polarised): 2.3 min on 4 vCPUs (Intel Xeon).", "r²SCAN single point (16 atoms, 968 k-points, spin-polarised): 3.8 min on 16 vCPUs (Intel Xeon).", "Together these used 82 vCPU-minutes."]}}